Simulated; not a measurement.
{"formula": "CrIr8", "space_group": "I4/mmm", "property": "electric field gradients and quadrupole couplings", "method": {"name": "r²SCAN", "program": "dft", "known_error": "These runs use the DFT code's usual PAW data, as the ground state did."}, "notes": ["The gradients are for atoms at rest. Vzz is the tensor's principal value of largest size. A coupling is the size of eQVzz/h, for the isotope's tabulated quadrupole moment Q (Stone, IAEA, INDC(NDS)-0833, 2021). A site's number counts its element's sites in the structure's order.", "Spin–orbit coupling is left out, which can move the gradients at and beside Ir. In our tests it moved some heavy elements' by next to nothing, and Bi's in Bi₂Se₃ by over half.", "The gradients are those of the magnetic state, whose order, uneven filling of the orbitals or slight distortion can give a site a gradient or an asymmetry that the structure's symmetry forbids. Where it makes a site's atoms differ, the largest is given. An NQR line leaves out the hyperfine field of that order, which would split it.", "The remaining notes are on the crystal's structure and ground state.", "r²SCAN puts the magnetic metals Cr, Fe and Co too low in energy beside many of their compounds, so one that has been made can seem unstable, most of all where that element is among its competing phases.", "r²SCAN can give a metal moments that are too large, or that the real one lacks, and can choose the wrong order."], "caution": "Some of these results are doubtful; see the notes after them.", "structure": {"cell": {"a": 8.122, "c": 3.822}, "sites": [["Cr", "2a", 0, 0, 0], ["Ir", "8h", 0.3368, 0.3368, 0], ["Ir", "8i", 0.3308, 0, 0]], "relaxed_in": "r²SCAN", "starting_structure": "a calculated one, made by putting other elements into a structure from the Materials Project or the Crystallography Open Database and relaxing it with the learned potential PET-OMat"}, "values": {"sites": {"Cr": {"Vzz_1e21_V_per_m2": -0.05, "asymmetry": 0.0, "isotope": "53Cr", "quadrupole_coupling_size_MHz": 0.18, "highest_NQR_line_MHz": 0.09}, "Ir1": {"Vzz_1e21_V_per_m2": -3.55, "asymmetry": 0.44, "Vzz_axis": "at right angles to c", "isotope": "191Ir", "quadrupole_coupling_size_MHz": 70.1, "highest_NQR_line_MHz": 36.2}, "Ir2": {"Vzz_1e21_V_per_m2": -1.95, "asymmetry": 0.19, "Vzz_axis": "along c", "isotope": "191Ir", "quadrupole_coupling_size_MHz": 38.5, "highest_NQR_line_MHz": 19.3}}}, "ground_state": {"method": "r²SCAN", "program": "dft", "energy_above_hull_meV_per_atom": 33, "magnetic_order": "ferrimagnetic"}, "notes_on_the_results": {"notes": ["By Löwdin's projections in the DFT code, Ir1's d orbitals hold 7.85 electrons, and dxy + dx²−y² − (dxz + dyz)/2 − dz² is +0.04, with z along the axis of Vzz; Ir2's d orbitals hold 7.88 electrons, and dxy + dx²−y² − (dxz + dyz)/2 − dz² is +0.03, with z along the axis of Vzz. These counts move charge from anions to cations, so they compare only between sites with like neighbours, and to about 0.03 electron. A positive imbalance makes Vzz more positive, but uneven p orbitals, which aren't counted, often outweigh it.", "The gradient at Ir1 and Ir2 is less sure than the known error says.", "At Cr, a coarser mesh of k-points may change the gradient by up to a quarter, or by 0.04 × 10²¹ V/m² where it is small."]}, "run_times": {"this_property": ["r²SCAN single point with electric field gradients (9 atoms, 3,000 k-points, spin-polarised): 38 s on 16 vCPUs (AMD EPYC).", "r²SCAN single point with electric field gradients on a coarser k-mesh as a check (9 atoms, 1,536 k-points, spin-polarised): 93 s on 4 vCPUs (Intel Xeon).", "r²SCAN single point (9 atoms, 1,280 k-points, spin-polarised): 49 s on 16 vCPUs (AMD EPYC).", "Together these used 29 vCPU-minutes."]}}